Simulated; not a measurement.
{"formula": "ZnGa2S4", "space_group": "I-4", "property": "relaxed structure and ground state", "method": {"name": "r²SCAN0", "program": "dft", "in_general": "The crystal is relaxed with density functional theory in a plane-wave PAW code, using r²SCAN0, a hybrid of r²SCAN with a quarter of exact exchange, with spin. DFT starts from a learned potential's guess (PET-MAD or PET-OMat) where that lies near the starting structure, and from the starting structure too where the guess goes far. A few collinear magnetic orders are tried wherever a moment survives, and the relaxation keeps the starting symmetry unless such an order lowers it. All this is at 0 K, for perfectly ordered crystals, without zero-point energy, spin–orbit coupling, a Hubbard U or long-range dispersion forces. Here r²SCAN relaxes each crystal first and searches its magnetic orders. r²SCAN0 then relaxes it again on a coarser k-mesh, and its energy is corrected to the usual mesh by the change that r²SCAN shows between the two. In HSE06, where we tested it, that leaves an error of about 2 meV per atom in an insulator, and up to 20 in a metal. Where both functionals give a crystal no moments and a gap of over 0.15 eV, and r²SCAN shows that the coarser mesh displaces its structure, that is corrected in the same way.", "caveats": ["r²SCAN0 is meant for wide gaps. In our tests, those that it put under 5 eV were 0.8 eV too wide on average."]}, "structure": {"cell": {"a": 5.311, "c": 10.356}, "sites": [["Zn", "2a", 0, 0, 0], ["Ga", "2b", 0, 0, 0.5], ["Ga", "2c", 0, 0.5, 0.25], ["S", "8g", 0.2418, 0.2476, 0.6297]], "relaxed_in": "r²SCAN0", "starting_structure": "a calculated one from the Materials Project", "before_relaxation": {"space_group": "I-4", "cell": {"a": 5.309, "c": 10.415}, "sites": [["Zn", "2a", 0, 0, 0], ["Ga", "2b", 0, 0, 0.5], ["Ga", "2c", 0, 0.5, 0.25], ["S", "8g", 0.2409, 0.2506, 0.6301]]}}, "values": {"volume_Å3_per_atom": 20.87, "density_g_per_cm3": 3.79, "formation_energy_eV_per_atom": -0.974, "band_gap_eV": 4.6, "least_direct_gap_eV": 4.6, "magnetic_order": "none"}, "notes_on_the_results": {"notes": ["Relaxed ZnGa₂S₄: space group I-4, 7 atoms in the primitive cell, 20.87 Å³ per atom, 3.79 g/cm³", "Neighbours: Zn has 4 S at 2.34 Å [ZnS₄ tetrahedron]. Ga1 has 4 S at 2.28 Å [GaS₄ tetrahedron]. Ga2 has 4 S at 2.27 Å [GaS₄ tetrahedron, angles 107 to 114°]. S has 2 Ga at 2.27 and 2.28 Å and 1 Zn at 2.34 Å. The shortest Zn–Ga distance is 3.71 Å and Ga–Ga 3.71 Å.", "Formation energy: −0.974 eV per atom, from hcp Zn (space group P6_3/mmc), α-Ga (space group Cmce) and orthorhombic S₈ (space group Fddd).", "Magnetism: no moments.", "r²SCAN had relaxed the crystal to 20.95 Å³ per atom.", "Band gap (r²SCAN0): 4.60 eV, direct, at Γ. On this structure r²SCAN's gap is 2.98 eV, and direct. r²SCAN0 is meant for wide gaps. In our tests, those that it put under 5 eV were 0.8 eV too wide on average."]}, "run_times": {"this_calculation": ["r²SCAN single point, 4 runs (7 atoms): from 4 s (32 k-points) to 10 s (245 k-points) on 4 vCPUs (AMD EPYC), summing to 30 s.", "r²SCAN relaxation (7 atoms, 75 k-points, 3 steps): 9 s on 4 vCPUs (AMD EPYC).", "r²SCAN0 relaxation (7 atoms, 32 k-points, 4 steps): 43 s on 16 vCPUs (Intel Xeon).", "r²SCAN single point with band energies, 4 runs (7 atoms, 75 k-points): from 4 s (bands at 18 k-points) to 8 s (bands at 80 k-points) on 4 vCPUs (AMD EPYC), summing to 20 s.", "r²SCAN0 single point with band energies (7 atoms, 75 k-points, bands at 2 k-points): 24 s on 16 vCPUs (Intel Xeon).", "Together these used 22 vCPU-minutes."]}}